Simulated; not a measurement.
{"formula": "LaAl3Br12", "space_group": "P3_121", "property": "effective masses", "method": {"name": "r²SCAN+rVV10 without spin–orbit coupling or phonons, as the bare bands' conductivity masses, averaged over each edge's carriers at 300 K", "program": "The DFT code and BoltzTraP2 26.3.1"}, "notes": ["A carrier's mass is the harmonic mean over directions.", "The distance to the next band is the least at one k-point, among the states within 0.1 eV of the edge.", "A density-of-states mass gives the effective density of states at 300 K, and can lie under the conductivity mass where a band isn't parabolic.", "Values are capped at 50 mₑ. A heavier mass is only rough, and the interpolation's noise can make it far too light.", "The remaining notes are on the crystal's structure and ground state.", "The gap of a halide in r²SCAN+rVV10 is typically 25 to 35% too narrow, by our tests."], "caution": "Some of these results are doubtful; see the notes after them.", "values": {"electron_mass_mₑ": "over 50", "electron_masses_by_direction_mₑ": {"in the ab plane": "over 50", "along c": "over 50"}, "electron_density_of_states_mass_mₑ": 40, "effective_density_of_conduction_states_at_300_K_per_cm3": 6.3e+21, "conduction_bottom_at": "K", "distance_to_the_next_conduction_band_eV": 0.0, "hole_mass_mₑ": "over 50", "hole_masses_by_direction_mₑ": {"in the ab plane": "over 50", "along c": "over 50"}, "hole_density_of_states_mass_mₑ": 15, "effective_density_of_valence_states_at_300_K_per_cm3": 1.5e+21, "valence_top_at": "K", "distance_to_the_next_valence_band_eV": 0.0}, "structure": {"cell": {"a": 10.3, "c": 18.473}, "sites": [["La", "3a", 0.276, 0, "1/3"], ["Al", "3b", 0.8919, 0, "5/6"], ["Al", "6c", 0.3126, 0.6834, 0.6091], ["Br", "6c", 0.0314, 0.7807, 0.0645], ["Br", "6c", 0.0773, 0.876, 0.472], ["Br", "6c", 0.0809, 0.5111, 0.5527], ["Br", "6c", 0.1136, 0.4162, 0.9806], ["Br", "6c", 0.2146, 0.4958, 0.2036], ["Br", "6c", 0.2386, 0.6986, 0.3778]], "relaxed_in": "r²SCAN+rVV10", "starting_structure": "a calculated one from the Materials Project"}, "ground_state": {"method": "r²SCAN+rVV10", "program": "dft", "energy_above_hull_meV_per_atom": 14, "magnetic_order": "none"}, "notes_on_the_results": {"notes": ["Electrons, whose edge lies at K: 3900 mₑ in the ab plane and 440 along c, with a harmonic mean of 1100. Their density-of-states mass, with all bands and valleys, is 39.6 mₑ. At the edge's own wavevector, the next band lies 0.01 eV higher. Among the states within 0.1 eV of the edge, that vertical distance falls to zero.", "Holes, whose edge lies at K: 90 mₑ in the ab plane and 58 along c, with a harmonic mean of 76. Their density-of-states mass, with all bands and valleys, is 15.0 mₑ. At the edge's own wavevector, the next band lies 0.04 eV lower. Among the states within 0.1 eV of the edge, that vertical distance falls to zero.", "With spin–orbit coupling the conduction bottom is at Γ, so the electrons' masses may differ from these.", "The interpolation failed our checks on a uniform k-mesh of 36 points, so these masses are from one of 144, with any finer points near the band edges."], "on_the_method": {"known_error": "We have no test on bands as narrow as its electrons' and holes', whose masses depend strongly on the functional, and whose real carriers often hop as small polarons."}}, "run_times": {"this_property": ["r²SCAN+rVV10 single point with band energies, 8 runs (48 atoms, 9 k-points): from 20 s (bands at 7 k-points) to 6.0 min (bands at 320 k-points) on 16 vCPUs (AMD EPYC), summing to 27 min.", "BoltzTraP2, band interpolation and Boltzmann transport, 2 runs (48 atoms, 41 bands): 5 s (11 irreducible k-points) and 8 s (50 irreducible k-points) on 4 vCPUs (AMD EPYC).", "Together these used 7.3 vCPU-hours."]}}